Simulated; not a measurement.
{"formula": "CoSi", "space_group": "P2_13", "property": "electron–phonon coupling and superconductivity", "method": {"name": "An attempt at harmonic phonons and their coupling to the electrons by linear response in r²SCAN, without spin–orbit coupling, and then at the isotropic Eliashberg equations, with an assumed μ* of 0.13, the conventional value (arXiv:cond-mat/9604124), which we take at the phonons' root mean square energy", "program": "dft", "known_error": "In our tests on 39 superconductors it gave 0.3 to 5.5 times the measured transition temperature, and typically 1.3 times, on 20 its λ was typically 1.5 times the value inferred from experiment, and a few metals that hardly superconduct, or don't, got transitions of up to 12 K. Those runs had passed the checks that this one failed."}, "notes": ["The DFT code relaxed the crystal again in r²SCAN, where its volume is the same. Linear response gave its harmonic phonons and their coupling to the electrons, on a mesh that stands for a supercell 13 Å wide. The electrons' smearing of 0.4 eV, with which the phonons were calculated, can hide a weak charge-density wave."], "caution": "Some of these results are doubtful; see the notes after them.", "values": {"electron_phonon_coupling_lambda": null, "superconducting_temperature_K": null}, "structure": {"cell": {"a": 4.383}, "sites": [["Co", "4a", 0.1043, 0.1043, 0.1043], ["Si", "4a", 0.4065, 0.4065, 0.4065]], "relaxed_in": "r²SCAN", "starting_structure": "a measured one from the Crystallography Open Database"}, "measured": ["The measured Sommerfeld coefficient is 1 mJ/K² per mole of formula units, at a low temperature, from the heat capacity, on a single crystal (Sasmal et al., arXiv:2205.05881, 2022).", "A measured coefficient includes the enhancement of the electrons' mass by phonons and by spin fluctuations."], "ground_state": {"method": "r²SCAN", "program": "dft", "energy_above_hull_meV_per_atom": 0, "magnetic_order": "none"}, "notes_on_the_results": {"notes": ["No value is given. It is a semimetal or a poor metal, with a plasma energy of 0.8 eV in r²SCAN, whose few carriers depend too much on the functional and the mesh.", "The run's numbers follow all the same. They may be far off.", "Coupling: λ = 0.09, with 0.17 states per eV per atom at r²SCAN's Fermi level. The phonons that couple have a logarithmic mean of 28.1 meV and a root mean square of 32.3 meV, so λ⟨ω²⟩ = 98 meV². That product goes inversely as the mass of the atoms that move, so it compares the strength of scattering only between crystals of like masses. The highest phonon is 56.7 meV.", "Phonons under 29.6 meV give half of λ. By wavevector, the 5% of the zone that couples most strongly gives half. The three lowest of the 24 branches give 14%. By the atoms that move, Co gives 0.06 and Si gives 0.03.", "Transition: the isotropic Eliashberg equations give none down to 0.1 K with an assumed repulsion of μ* = 0.13, or even 0.10.", "The coupling makes the electrons 1 + λ = 1.09 times as heavy, and with that their heat capacity over the temperature is γ = 0.89 mJ/(mol K²) per formula unit. The bands alone give a plasma energy of E = 0.8 eV and a Fermi speed of v = 0.12 × 10⁶ m/s, in the mean over directions. With no isotropic transition, no gap, penetration depth or coherence length is given.", "With an eighth of the points on the mesh for the Fermi surface, λ comes out 5% higher. The density of states on the mesh for the Fermi surface is 30% above the converged one, so λ is probably about as much too high. The phonons' own mesh wasn't refined. The phonons were calculated directly at none of the wavevectors that would double the primitive cell, so an instability there could be missed.", "The remaining notes are on the crystal's structure and ground state.", "Learned potentials relaxed some other structures of this formula and put them higher, and DFT didn't calculate them, so one may still be lower."]}, "run_times": {"this_property": ["r²SCAN single point, 2 runs (8 atoms): 3 s (108 k-points) and 10 s (1,024 k-points) on 4 vCPUs.", "r²SCAN relaxation (8 atoms, 432 k-points, 2 steps): 11 s on 4 vCPUs (Intel Xeon 6975P-C).", "r²SCAN DFPT electron–phonon coupling with its ground state, Boltzmann resistivity and Eliashberg equations (8 atoms, 9×9×9 k-mesh, 3×3×3 q-mesh, 20×20×20 fine k- and q-mesh): 43 min on 60 vCPUs (AMD EPYC).", "Together these used 43 vCPU-hours."]}}